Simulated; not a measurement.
{"formula": "NiRh2Sn4", "space_group": "R-3m", "property": "relaxed structure and formation energy", "method": {"name": "r²SCAN", "program": "dft", "known_error": "On alloys and other crystals with few anions or none in our tests, it missed measured formation enthalpies by 0.05 eV per atom and volumes by 1.5% on average. Its competing phases and elements may have used any of our builds. Put on one zero, their energies agreed within 0.13 meV per atom in nine of ten, but about one magnetic run in fifty ended in another state."}, "notes": ["A learned potential took the relaxation's first steps, and DFT finished it. No distortion of lower symmetry was looked for, except any that an order of spins or orbitals brings, so the crystal may be unstable against one.", "The values with spin–orbit coupling rest on a further run, with no atom moved. All the others leave it out.", "The hull is built from a list of measured and predicted phases of these elements, in the same method. Most of those were relaxed by a learned potential and then loosely by DFT, which in a few left the potential's cell as it was.", "In our tests the cohesive energies of 22 transition metals missed by 0.4 eV per atom on average, and a compound carries its elements' errors in proportion.", "The states at the Fermi level are averaged over about 0.1 eV.", "A label such as Sn1 counts that element's sites, in the structure's order.", "The formation energy is relative to ferromagnetic fcc Ni, fcc Rh and grey Sn.", "Our list of phases has no other structure of this formula, so none was compared.", "r²SCAN puts grey tin, the reference for Sn, about 0.1 eV per atom too far below white tin, the metal (against the real difference in Mehl et al., arXiv:2010.07168). So a metal's formation energy can be about 0.1 eV too high for each Sn atom, as our fit to measured intermetallics also finds, with a wide scatter. That changes its energy above the hull only where elemental Sn is a competing phase."], "values": {"formation_energy_eV_per_atom": -0.323, "energy_above_hull_meV_per_atom": 59, "cohesive_energy_eV_per_atom": 4.41, "band_gap_eV": 0.0, "states_at_fermi_level_per_eV_per_atom": 0.42, "unenhanced_sommerfeld_coefficient_mJ_per_K2_per_mol_of_atoms": 0.99, "density_g_per_cm3": 8.99, "volume_Å3_per_atom": 19.51, "magnetic_order": "none", "formation_energy_with_spin_orbit_eV_per_atom": -0.318, "band_gap_with_spin_orbit_eV": 0.0, "states_at_fermi_level_with_spin_orbit_per_eV_per_atom": 0.42, "dimensions_of_bonding": 3, "is_polar": false, "nearest_neighbours_Å": {"Rh–Sn": 2.62, "Ni–Rh": 2.63, "Ni–Sn": 2.67}, "neighbours": {"Ni": "2 Rh at 2.63 Å and 6 Sn at 2.67 Å", "Rh": "7 Sn (3 at 2.62, 3 at 2.77 and 1 at 2.93 Å) and 1 Ni at 2.63 Å", "Sn1": "4 Rh (3 at 2.62 and 1 at 2.93 Å) and 3 Sn at 3.00 Å", "Sn2": "3 Ni at 2.67 Å, 3 Rh at 2.77 Å and 6 Sn (3 at 3.39 and 3 at 3.47 Å)"}, "lowest_mixture_of_other_formulas": [{"formula": "Rh5Sn7", "space_group": "I4mm", "share_of_atoms": 0.476, "formation_energy_eV_per_atom": -0.453, "structure_is_by_analogy": true}, {"formula": "Ni6Sn5", "space_group": "C2/c", "share_of_atoms": 0.262, "formation_energy_eV_per_atom": -0.226, "structure_is_from": "our own calculations"}, {"formula": "RhSn2", "space_group": "Fm-3m", "share_of_atoms": 0.262, "formation_energy_eV_per_atom": -0.407, "structure_is_by_analogy": true}], "energy_above_that_mixture_meV_per_atom": 59}, "structure": {"cell": {"a": 4.119, "c": 27.878}, "sites": [["Ni", "3a", 0, 0, 0], ["Rh", "6c", 0, 0, 0.0942], ["Sn", "6c", 0, 0, 0.1995], ["Sn", "6c", 0, 0, 0.3767]], "relaxed_in": "r²SCAN", "before_relaxation": {"source": "a calculated one from the Alexandria database", "space_group": "R-3m", "cell": {"a": 4.166, "c": 28.179}, "sites": [["Ni", "3a", 0, 0, 0], ["Rh", "6c", 0, 0, 0.0941], ["Sn", "6c", 0, 0, 0.1999], ["Sn", "6c", 0, 0, 0.3768]]}}, "notes_on_the_results": {"notes": ["No lower state came from starting with parallel or opposed spins."]}, "run_times": {"relaxation_and_ground_state": ["The learned potential PET-OMat, first guess at the structure, which DFT may not use (7 atoms): 8 s on 4 vCPUs (AMD EPYC).", "r²SCAN single point, 7 runs (7 atoms): from 7 s (338 k-points, light settings) to 18 s (722 k-points) on 4 vCPUs, summing to 87 s.", "r²SCAN single point, 3 runs (14 atoms, spin-polarised, light settings): from 10 s (169 k-points) to 17 s (196 k-points) on 16 vCPUs (AMD EPYC), summing to 44 s.", "r²SCAN relaxation (7 atoms, 338 k-points, 5 steps): 15 s on 4 vCPUs (AMD EPYC).", "r²SCAN relaxation (7 atoms, 722 k-points, 4 steps): 8 s on 16 vCPUs (AMD EPYC).", "r²SCAN single point with band energies (7 atoms, 392 k-points, bands at 208 k-points): 11 s on 16 vCPUs (AMD EPYC).", "r²SCAN single point with density of states (7 atoms, 196 k-points, 1,568-point k-mesh for the density of states): 15 s on 4 vCPUs (Intel Xeon).", "r²SCAN+SOC single point with density of states (7 atoms, 196 k-points, 1,568-point k-mesh for the density of states): 19 s on 16 vCPUs (AMD EPYC).", "Together these used 30 vCPU-minutes."]}}